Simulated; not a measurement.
{"formula": "SrNiPdGa", "space_group": "R3m", "property": "Bader charges", "method": {"name": "r²SCAN, with Bader's analysis of the density", "program": "our DFT code", "known_error": "In our tests on over 100 crystals, our DFT code's and VASP's mean charges of an element differed by 0.01 e in the median, and by about 0.3 e at most, in perchlorates, where our DFT code's match a calculation with all the electrons."}, "notes": ["A Bader charge is not an oxidation state: in a salt it's usually smaller, and in an alloy it also counts how the atoms share the space.", "Our own script averages the atoms' charges, and gives any maximum of the density on a bond between two like atoms of a non-metal or metalloid to those atoms.", "Electrons between the atoms, as in an electride, count as an atom's unless the density has a maximum there."], "values": {"mean_charges_e": {"Sr": 1.37, "Ni": -0.46, "Pd": -0.94, "Ga": 0.03}, "mean_basin_volumes_Å3": {"Sr": 20.7, "Ni": 18.7, "Pd": 24.4, "Ga": 19.5}}, "structure": {"cell": {"a": 4.264, "c": 15.875}, "sites": [["Sr", "3a", 0, 0, 0], ["Ni", "3a", 0, 0, 0.1895], ["Pd", "3a", 0, 0, 0.806], ["Ga", "3a", 0, 0, 0.5063]], "relaxed_in": "r²SCAN", "starting_structure": "a calculated one from the Alexandria database"}, "ground_state": {"method": "r²SCAN", "program": "our DFT code", "energy_above_hull_meV_per_atom": 55, "magnetic_order": "none"}, "run_times": {"this_property": ["Our DFT code, r²SCAN single point with Bader charges (4 atoms, 2,560 k-points): 34 s on 4 vCPUs (AMD EPYC)."]}}